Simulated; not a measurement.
{"formula": "AgZn2InS4", "space_group": "I-42m", "property": "lattice thermal conductivity", "of": {"temperature_K": 600}, "method": {"name": "the phonons' Boltzmann equation with three-phonon, four-phonon and isotope scattering, and wave-like tunnelling between branches, on forces from r²SCAN", "program": "The DFT code, phono3py 4.13 and FourPhonon 1.3, with our own scripts for the force constants", "known_error": "In our tests near 300 K, some in PBEsol, crystals that were too anharmonic for this method or had imaginary modes came out at 0.3 to 4 times the measured value."}, "notes": ["The crystal is taken as perfectly ordered, and any mixing of its elements on one kind of site, as in a solid solution, would usually lower the conductivity, and greatly if their masses differ widely.", "Wavevectors q are in the reciprocal axes of the conventional cell.", "The remaining notes are on the crystal's structure and ground state.", "r²SCAN puts Cu's and Ag's filled d levels too high, so such a compound's gap is typically 0.6 to 1.1 eV too narrow, and can close."], "caution": "Some of these results are doubtful; see the notes after them.", "values": {"conductivity_W_per_m_K": null}, "structure": {"cell": {"a": 5.588, "c": 11.236}, "sites": [["Ag", "2a", 0, 0, 0], ["Zn", "4d", 0, 0.5, 0.25], ["In", "2b", 0, 0, 0.5], ["S", "8i", 0.2455, 0.2455, 0.3637]], "relaxed_in": "r²SCAN", "starting_structure": "a calculated one, made by putting other elements into a structure from the Materials Project or the Crystallography Open Database and relaxing it with the learned potential PET-OMat"}, "ground_state": {"method": "r²SCAN", "program": "dft", "energy_above_hull_meV_per_atom": 18, "magnetic_order": "none"}, "notes_on_the_results": {"notes": ["The conductivity isn't settled, since in displacements as large as thermal motion's at 600 K the cubic forces are 30.9% of the harmonic ones, and we trust force constants of the lattice at rest only up to 30%. Its phonons' widths are on average 3.9% of their frequencies. The fitted force constants give no imaginary phonon.", "The solution itself came to 1.51 W/(m K), as a mean over directions. That and the figures below may be far off, and count as no values. In our tests, crystals that were too anharmonic mostly came out at 0.4 to 0.9 times their measured conductivities, but CuI at 4 times. The force constants were fitted to the forces in 140 randomly displaced supercells, with Born charges found by perturbation theory with r²SCAN.", "By direction, the solution came to 1.55 W/(m K) in the plane of a and b, and 1.44 along c.", "The heat capacity is 1.85 MJ/(m³ K). In displacements as large as classical thermal motion's, the cubic forces are 31% of the harmonic ones. The strongest bonds set that figure, which says little of a loosely held atom. Over all the modes, most of which carry little heat, the phonons' widths are on average 3.9% of their frequencies, and would be 2.0% without four-phonon scattering. Four-phonon collisions make 40% of the scattering of those that carry the heat.", "Half of the heat is carried by phonons below 34 cm⁻¹, and nine tenths below 116, in a spectrum that reaches 354 and whose widest gap runs from 174 to 241. Half is carried by free paths of over 20 nm, in modes that hold 0.68% of the heat capacity. Half is carried by phonons that are faster than 1.9 km/s, and half by those that live longer than 9.2 ps. These medians follow whichever modes still carry the heat, so more scattering can raise them.", "By frequency, in steps of 20 cm⁻¹ from zero, the shares of the heat are 22, 37, 8, 9, 8, 6, 4 and 2%, with 3% above 160. By branch, counted from the lowest at each wavevector, the first 6 carry 27, 26, 13, 3, 3 and 3%, and the other 18 together 25%.", "These are the 8 modes with the largest shares of the heat on this mesh of 1,210 wavevectors, each with its number of equivalent wavevectors, its frequency, speed and lifetime, and their joint share: branch 2 at q = (1/11, 0, 0), ×4, 14 cm⁻¹, 2.5 km/s, 81 ps, 5.3%; branch 1 at q = (1/11, 0, 1/5), ×8, 15 cm⁻¹, 1.8 km/s, 76 ps, 4.4%; branch 3 at q = (1/11, 0, 0), ×4, 23 cm⁻¹, 4.2 km/s, 19 ps, 3.3%; branch 3 at q = (0, 0, 1/5), ×2, 27 cm⁻¹, 4.5 km/s, 28 ps, 3.2%; branch 1 at q = (1/11, 0, 0), ×4, 12 cm⁻¹, 2.2 km/s, 61 ps, 3.1%; branch 3 at q = (1/11, 0, 1/5), ×8, 37 cm⁻¹, 4.1 km/s, 9.2 ps, 2.8%; branch 2 at q = (1/11, 0, 1/5), ×8, 22 cm⁻¹, 2.5 km/s, 24 ps, 2.7%; branch 2 at q = (1/11, 1/11, 1/5), ×8, 19 cm⁻¹, 1.8 km/s, 46 ps, 2.5%. The modes nearest Γ also stand for the longer waves that the mesh misses, so their shares, and those of the lowest frequencies, depend on the mesh. The four-phonon rates are sampled at random, so the lifetime and share of a mode that is scattered mostly that way can be far off.", "It would be 85% higher without four-phonon scattering, the same with one isotope of each element, and 1% lower by relaxation times, which treat every collision as resisting the flow. The rise without four-phonon scattering is more than those collisions' share suggests, partly since it rests on modes with little other scattering, which are sampled coarsely. Tunnelling between modes gives 10% of it, or 0.15 W/(m K), which is left out of the shares of the heat above. Our own correction for the longest sound waves, which phono3py's mesh samples poorly, gives 13% of the conductivity. In grains of 100 nm, whose walls scatter every phonon, it is 1.13 W/(m K), or 75% as much. Of the heat in those grains, tunnelling aside, half is carried below 44 cm⁻¹ and nine tenths below 128, and the lowest three branches carry 55%. With the bulk crystal's tunnelling, the conductivity within such a grain is 1.18 W/(m K) along a, 1.18 along b and 1.04 along c. Tunnelling isn't calculated again for the mean values without four-phonon scattering, with one isotope of each element and in grains, but is held at 0.15 W/(m K).", "By the fitted force constants, the lowest optical mode at Γ is 55 cm⁻¹, moving the atoms mostly perpendicular to c, with 57% of its kinetic energy on Ag, 29% on Zn and 13% on S; and the lowest mode of the waves that double the cell, at q = (1/2, 1/2, 0), is 41 cm⁻¹, moving the atoms mostly perpendicular to c, with 69% of its kinetic energy on Ag, 17% on In and 13% on S.", "A separate calculation of its harmonic spectrum, by frozen waves, found no imaginary mode at its own wavevectors."]}, "run_times": {"this_property": ["Drawing of randomly displaced supercells: 1 s on 4 vCPUs (Intel Xeon).", "r²SCAN single point, 54 runs: from 7 s (40 atoms, 9 k-points) to 27 s (40 atoms, 24 k-points) on 16 vCPUs, summing to 10 min.", "r²SCAN single point, 90 runs: from 12 s (24 atoms, 12 k-points) to 47 s (32 atoms, 12 k-points) on 4 vCPUs (AMD EPYC), summing to 31 min.", "r²SCAN DFPT permittivity and Born charges with their ground state (8 atoms, 5×5×5 k-mesh, 7×7×7 k-mesh for the density and further k-points of its own for the field's response): 27 s on 16 vCPUs (AMD EPYC).", "phono3py and FourPhonon, phonon Boltzmann transport with three-phonon scattering and randomly sampled four-phonon processes, after a fit of force constants to given forces (8 atoms, 1,210 three-phonon q-points): 2.2 min on 16 vCPUs (AMD EPYC).", "Together these used 5.5 vCPU-hours."]}}